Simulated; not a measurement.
{"formula": "Fe2NiIr", "space_group": "Cmmm", "property": "orbital make-up of the electronic states", "method": {"name": "r²SCAN, with Löwdin's projections of the states", "program": "our DFT code", "known_error": "In our tests on 61 crystals, our DFT code and VASP agreed within 0.05 eV on a centre and 1 point on a share nine times in ten, but another choice of orbitals often changes a share by 10 to 60% of itself, and typically moves a centre by 0.1 eV, or by 0.3 for an early metal's d and 0.7 for a metal's p."}, "notes": ["Our DFT code projects the states on free atoms' orbitals, made orthogonal by Löwdin's method, and our own script averages over energy, so counts and shares are approximate.", "A shell's centre is the mean energy of the middle 80% of its filled states, over all its element's atoms, and its marks are the means around their 10% and 90% points. Its count includes its share of the bonds, so a formally empty shell has one too.", "Energies are from the Fermi level, and states are counted down to −12 eV. A shell may have gaps between its marks, so its centre is a mean and needn't be a level. Weight in a distant band can pull a mark far out, and the centre too.", "Densities of states are of both spins, and are converged to about 5%, except beside narrow peaks and in dips. Those at the Fermi level are averaged over about 0.1 eV, so beside a steep edge they take in its tail.", "The rest of the states lies in shells that aren't named, such as most elements' outer s, or in no orbital, as between the atoms. Most metals' empty p shells aren't projected on, so their neighbours' counts and shares take in part of that weight.", "These states are calculated without spin–orbit coupling, which would split Ir 5d.", "The remaining notes are on the crystal's structure and ground state.", "r²SCAN puts the magnetic metals Cr, Fe and Co too low in energy beside many of their compounds, so one that has been made can seem unstable, most of all where that element is among its competing phases.", "r²SCAN can give a metal moments that are too large, or that the real one lacks, and can choose the wrong order."], "structure": {"cell": {"a": 5.323, "b": 6.797, "c": 2.75}, "sites": [["Fe", "4e", 0.25, 0.25, 0], ["Ni", "2c", 0.5, 0, 0.5], ["Ir", "2d", 0, 0, 0.5]], "relaxed_in": "r²SCAN", "starting_structure": "a calculated one from the Alexandria database"}, "values": {"filled_shells": {"Fe 3d": {"electrons_per_atom": 6.5, "centre_eV": -3.59, "lower_mark_eV": -5.6, "upper_mark_eV": -1.1}, "Ni 3d": {"electrons_per_atom": 8.9, "centre_eV": -1.88, "lower_mark_eV": -3.8, "upper_mark_eV": -0.8}, "Ir 5d": {"electrons_per_atom": 8.1, "centre_eV": -3.67, "lower_mark_eV": -6.0, "upper_mark_eV": -1.1}}, "states_at_the_fermi_level_per_eV_per_atom": 0.63, "mean_states_per_eV_per_atom_in_ranges_from_the_fermi_level": {"−1.5 to 0 eV": 1.19, "−0.3 to 0 eV": 0.56, "0 to 0.3 eV": 0.73, "0 to 1.5 eV": 1.09}, "shares_at_the_fermi_level_percent": {"Fe 3d": 46, "Ni 3d": 27, "Ir 5d": 12, "the rest": 14}, "states_at_the_fermi_level_per_eV_per_atom_of_its_element": {"Fe 3d": 0.58, "Ni 3d": 0.69, "Ir 5d": 0.31}}, "ground_state": {"method": "r²SCAN", "program": "our DFT code", "energy_above_hull_meV_per_atom": 68, "magnetic_order": "antiferromagnetic"}, "notes_on_the_results": {"notes": ["Within 1.5 eV of the Fermi level the density of states, per eV and atom and averaged over about 0.1 eV, is highest (1.97) at −1.15 eV. Within 1.5 eV of the Fermi level it is lowest (0.54) at −0.15 eV."]}, "run_times": {"this_property": ["Our DFT code, r²SCAN single point with density of states (8 atoms, 567 k-points, 3,072-point k-mesh for the density of states, spin-polarised): 50 s on 16 vCPUs (AMD EPYC)."]}}